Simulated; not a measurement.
{"formula": "CsLa2CuSe3S", "space_group": "Cmcm", "property": "spin–orbit splittings at the band edges", "method": {"name": "r²SCAN with spin–orbit coupling", "program": "dft", "known_error": "In our tests on 11 semiconductors with no atom heavier than tellurium, r²SCAN's split-off energies were typically 5% under the measured ones (in Carrier and Wei, arXiv:cond-mat/0403409), while its gaps are usually too narrow, and its spin splittings have had only one test against measurement (Sakano et al., arXiv:1205.3005)."}, "notes": ["The bands, and so the gap, were made self-consistent with spin–orbit coupling, with no atom moved.", "The crystal has an inversion, which with time reversal keeps every level twofold, so no band's spins are split.", "Coordinates of k are in the reciprocal axes of the conventional cell.", "The remaining notes are on the crystal's structure and ground state.", "r²SCAN+rVV10 puts Cu's and Ag's filled d levels too high, so such a compound's gap is typically 0.6 to 1.1 eV too narrow, and can close."], "values": {"r²SCAN_gap_without_the_coupling_eV": 1.24, "r²SCAN_gap_with_the_coupling_eV": 1.24, "valence_top_at": "zone-boundary point k = (0, 1, 0.5)", "conduction_bottom_at": "zone-boundary point k = (0, 1, 0)", "valence_spin_splitting_meV": 0, "valence_spin_splitting_coefficient_α_eV_Å": 0, "conduction_spin_splitting_meV": 0, "conduction_spin_splitting_coefficient_α_eV_Å": 0}, "structure": {"cell": {"a": 4.263, "b": 14.957, "c": 14.619}, "sites": [["Cs", "4c", 0, 0.0956, 0.25], ["La", "8f", 0, 0.3647, 0.064], ["Cu", "4c", 0, 0.8346, 0.25], ["Se", "4a", 0, 0, 0], ["Se", "8f", 0, 0.2631, 0.6143], ["S", "4c", 0, 0.4121, 0.25]], "relaxed_in": "r²SCAN+rVV10", "starting_structure": "a calculated one from the Open Quantum Materials Database"}, "ground_state": {"method": "r²SCAN+rVV10", "program": "dft", "energy_above_hull_meV_per_atom": 11, "magnetic_order": "none"}, "notes_on_the_results": {"notes": ["Without the coupling, neither edge is a threefold level that lies clear of the other bands, so no split-off energy is given."]}, "run_times": {"this_property": ["r²SCAN single point, 2 runs (16 atoms): 12 s (24 k-points) and 34 s (80 k-points) on 4 vCPUs (Intel Xeon).", "r²SCAN single point with band energies (16 atoms, 24 k-points, bands at 60 k-points): 17 s on 16 vCPUs (Intel Xeon).", "r²SCAN single point with band energies, 2 runs (16 atoms, 24 k-points): 27 s (bands at 19 k-points) and 31 s (bands at 9 k-points) on 4 vCPUs (Intel Xeon).", "r²SCAN+SOC single point with band energies (16 atoms, 24 k-points, with a search for the band edges over many further k-points): 20 s on 16 vCPUs (AMD EPYC).", "Together these used 17 vCPU-minutes."]}}